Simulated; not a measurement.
{"formula": "C10H12O3N2", "space_group": "P1", "property": "orbital make-up of the electronic states", "method": {"name": "r²SCAN+rVV10, with Löwdin's projections of the states", "program": "our DFT code", "known_error": "In our tests on 61 crystals, our DFT code and VASP agreed within 0.05 eV on a centre and 1 point on a share nine times in ten, but another choice of orbitals often changes a share by 10 to 60% of itself, and typically moves a centre by 0.1 eV, or by 0.3 for an early metal's d and 0.7 for a metal's p."}, "notes": ["Our DFT code projects the states on free atoms' orbitals, made orthogonal by Löwdin's method, and our own script averages over energy, so counts and shares are approximate.", "A shell's centre is the mean energy of the middle 80% of its filled states, over all its element's atoms, and its marks are the means around their 10% and 90% points. Its count includes its share of the bonds, so a formally empty shell has one too.", "Energies are from the valence-band top, and states are counted down to −12 eV. A shell may have gaps between its marks, so its centre is a mean and needn't be a level. Weight in a distant band can pull a mark far out, and the centre too.", "The shares of the highest filled and the lowest empty state are means over any states that are degenerate with them. Those within 0.3 eV can differ, since a flatter band nearby can outweigh that state.", "The rest of the states lies in shells that aren't named, such as most elements' outer s, or in no orbital, as between the atoms.", "The remaining notes are on the crystal's structure and ground state.", "In a crystal of molecules, the gap in r²SCAN+rVV10 was typically 35 to 45% narrower than by G₀W₀ in our tests."], "caution": "Some of these results are doubtful; see the notes after them.", "values": {"filled_shells": {"C 2p": {"electrons_per_atom": 2.7, "centre_eV": -4.17, "lower_mark_eV": -8.3, "upper_mark_eV": -0.8}, "H 1s": {"electrons_per_atom": 0.7, "centre_eV": -5.12, "lower_mark_eV": -10.1, "upper_mark_eV": -2.3}, "O 2p": {"electrons_per_atom": 4.5, "centre_eV": -3.27, "lower_mark_eV": -7.3, "upper_mark_eV": -0.3}, "N 2p": {"electrons_per_atom": 3.6, "centre_eV": -4.56, "lower_mark_eV": -9.8, "upper_mark_eV": -0.5}}, "shares_within_0.3_eV_of_the_valence_band_top_percent": {"O 2p": 51, "N 2p": 24, "C 2p": 19, "H 1s": 2, "the rest": 3}, "shares_within_0.3_eV_of_the_conduction_band_bottom_percent": {"C 2p": 55, "O 2p": 29, "H 1s": 8, "N 2p": 1, "the rest": 8}, "shares_of_the_highest_filled_state_percent": {"O 2p": 40, "N 2p": 39, "C 2p": 17, "H 1s": 1, "the rest": 3}, "shares_of_the_lowest_empty_state_percent": {"C 2p": 55, "O 2p": 25, "H 1s": 11, "N 2p": 1, "the rest": 9}}, "structure": {"cell": {"a": 4.699, "b": 6.052, "c": 9.84, "alpha": 73.67, "beta": 84.32, "gamma": 79.02}, "sites": [["C", "1a", 0, 0, 0], ["C", "1a", 0.0119, 0.4724, 0.3164], ["C", "1a", 0.0481, 0.8953, 0.8734], ["C", "1a", 0.0871, 0.4636, 0.4645], ["C", "1a", 0.1665, 0.2492, 0.2786], ["C", "1a", 0.3512, 0.5996, 0.6059], ["C", "1a", 0.5182, 0.7836, 0.5884], ["C", "1a", 0.6244, 0.3819, 0.9418], ["C", "1a", 0.6546, 0.9381, 0.5756], ["C", "1a", 0.8775, 0.8253, 0.1266], ["H", "1a", 0.1108, 0.0933, 0.3557], ["H", "1a", 0.1026, 0.2551, 0.1741], ["H", "1a", 0.1206, 0.0215, 0.7801], ["H", "1a", 0.2055, 0.0352, 0.0252], ["H", "1a", 0.1514, 0.626, 0.6707], ["H", "1a", 0.2141, 0.739, 0.8977], ["H", "1a", 0.2899, 0.7016, 0.1912], ["H", "1a", 0.4019, 0.2375, 0.274], ["H", "1a", 0.4766, 0.4286, 0.6544], ["H", "1a", 0.7752, 0.0753, 0.5677], ["H", "1a", 0.777, 0.4813, 0.3205], ["H", "1a", 0.846, 0.8494, 0.8526], ["O", "1a", -0.0063, 0.3348, 0.5703], ["O", "1a", 0.2735, 0.6034, 0.4652], ["O", "1a", 0.6158, 0.8195, 0.141], ["N", "1a", 0.0789, 0.677, 0.2096], ["N", "1a", 0.7988, 0.2128, 0.9688]], "relaxed_in": "r²SCAN+rVV10", "starting_structure": "a measured one from the Crystallography Open Database"}, "ground_state": {"method": "r²SCAN+rVV10", "program": "our DFT code", "energy_above_hull_meV_per_atom": 319, "magnetic_order": "none"}, "notes_on_the_results": {"notes": ["What a shell has below the lowest energy that is counted, as in the 2s bands of N, O and F, is left out, so its count can be short. That limit may run through a band here, so the marks and centres of H 1s may depend on it.", "The remaining notes are on the crystal's structure and ground state.", "Its volume ends 7% smaller than in the measured structure from which it began. The calculation leaves out thermal and zero-point expansion."]}, "run_times": {"this_property": ["Our DFT code, r²SCAN+rVV10 single point with density of states (27 atoms, 90 k-points, 720-point k-mesh for the density of states): 64 s on 16 vCPUs (AMD EPYC)."]}}